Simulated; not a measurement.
{"material": "Cu(111) on SrMoO₄(112) (scheelite structure)", "family": "metal films on oxides and halides", "design": {"metal": "Cu(111)", "substrate": "SrMoO4(112)"}, "interface": "Cu(111) on SrMoO₄(112) (scheelite structure)", "metal_structure": "fcc", "model": "A clean film on a clean face, at 0 K. It is strained to a common cell with at least six of its atoms to a layer, and never to a smaller one or a multiple of that, even where the two lattices match, so it usually meets the face at many different sites. The work of adhesion is the work to part them, or twice the metal's surface energy if that is less. The contact angle follows from it by the Young–Dupré equation.", "method": "r²SCAN+rVV10 with PAW at 450 eV, in the DFT code. The learned potential PET-MAD searched for the face's reconstruction and the film's placing, and DFT relaxed the lowest that it found, with the ceramic's lower half held and the film's outer layers rigid. There is no dipole correction. Each material's crystal and surface energy, and an insulator's band edges, were calculated once beforehand, and aren't among this design's timed runs.", "check_against_measurements": {"summary": "The work of adhesion was compared with published wetting, mostly read at second hand (Harding 1970, Ogino 1973, Li 1992, Gladkikh 2015, and others). Nearly all is of liquid drops, whose works were divided by 0.78, the median ratio of the liquids' measured tensions to the calculated surface energies. On 46 pairs, changes were 0.73 J/m² off, against 0.84 for predicting none, but changes of substrate alone were no better than predicting none, and Fe, Co and Ni on silica came out about 1 J/m² too low. So the least change is supported only for a change of metal. A single contact angle, fitted to all pairs, does better, at 0.60. Pairs that reacted in the laboratory were left out, though some are allowed here, such as Ti on MgO. The angle was not scored, and the height and the barrier are unchecked. Three pairs that were found later, on Y₂O₃ and BaTiO₃, were missed by 0.4 to 0.6 J/m², and leave those figures nearly as they are. Only 16 of the listed crystals were compared, so the rest are unchecked, as are films of Sb, Bi and compounds.", "properties": {"work of adhesion": {"bar": "missed, with an error in a change of 0.73 J/m² where at most 0.45 was allowed, and 73% of signs right where 80% were needed", "least_change_taken_as_resolved": "0.8 J/m²"}}, "failed": {"a work of adhesion's change between two substrates": "an error in a change of 0.68 J/m², against a bar of 0.45 and 0.60 for predicting no change"}}, "warnings": ["There is no Hubbard U, and no spin unless the metal is a magnet, so electrons that pass to the oxide's cations are poorly described."], "work_of_adhesion_J_per_m2": 0.72, "work_to_part_J_per_m2": 0.72, "work_to_part_before_sides_relax_J_per_m2": 0.87, "work_to_part_by_PET_MAD_J_per_m2": 0.48, "given_back_as_sides_relax_J_per_m2": {"film": 0.03, "ceramic": 0.12}, "contact_angle_degrees": 128, "metal_surface_energy_J_per_m2": 1.85, "ceramic_surface_energy_mean_of_both_faces_J_per_m2": 0.75, "first_layer_above_highest_ceramic_atom_angstrom": 1.52, "first_layer_to_nearest_ceramic_atom": {"Cu–O": {"least_angstrom": 2.02, "mean_angstrom": 2.77, "film_atoms": 20, "film_atoms_near_the_least": 8, "near_means_within_angstrom": 0.35}, "Cu–Sr": {"least_angstrom": 3.24, "mean_angstrom": 3.87, "film_atoms": 20, "film_atoms_near_the_least": 6, "near_means_within_angstrom": 0.35}, "Cu–Mo": {"least_angstrom": 3.28, "mean_angstrom": 3.92, "film_atoms": 20, "film_atoms_near_the_least": 8, "near_means_within_angstrom": 0.35}}, "in_the_top_angstrom_of_a_cell_of_the_bare_face": "2 O", "area_angstrom2": 107.5, "film_principal_strains": [0.0378, -0.0563], "angle_as_laid_between_film_shortest_in_plane_bond_and_face_shortest_repeat_degrees": 8.8, "k_mesh": [3, 3, 1], "electron_barrier_with_HSE06_edges_eV": 1.12, "ceramic_HSE06_gap_on_its_mesh_eV": 5.23, "barrier_range_over_the_middle_atoms_eV": 0.59, "barrier_definition": "The bulk's HSE06 conduction edge, lined up on the electrostatic potential at the slab's middle atoms, less the slab's r²SCAN+rVV10 Fermi level. The range is the span of those atoms' line-ups. That span is between single sites of a thin, relaxed slab, and isn't the mean's error. In 173 test designs the innermost atoms alone moved the mean by at most about 0.25 eV.", "bulk_HSE06_and_r2SCAN_edges_seconds_on_16_CPUs": 236, "crystals": ["SrMoO₄ is indexed in I41/a, with a = 5.385 Å, c = 11.894 Å, as DFT relaxed it. It started from the Crystallography Open Database's entry 4001303, which PET-MAD relaxed first."], "structure_relaxed_by_PET_MAD": {"cell_angstrom": [[-7.615, 7.061, 0.0], [-7.615, -7.061, 0.0], [0.0, 0.0, 28.472]], "elements": ["O", "O", "O", "O", "O", "O", "O", "O", "Sr", "Sr", "Mo", "Mo", "Sr", "Sr", "Mo", "Mo", "O", "O", "O", "O", "O", "O", "O", "O", "O", "O", "O", "O", "O", "O", "O", "O", "Mo", "Mo", "Sr", "Sr", "Sr", "Sr", "Mo", "Mo", "O", "O", "O", "O", "O", "O", "O", "O", "O", "O", "O", "O", "O", "O", "O", "O", "Sr", "Sr", "Mo", "Mo", "Sr", "Sr", "Mo", "Mo", "O", "O", "O", "O", "O", "O", "O", "O", "Cu", "Cu", "Cu", "Cu", "Cu", "Cu", "Cu", "Cu", "Cu", "Cu", "Cu", "Cu", "Cu", "Cu", "Cu", "Cu", "Cu", "Cu", "Cu", "Cu", "Cu", "Cu", "Cu", "Cu", "Cu", "Cu", "Cu", "Cu", "Cu", "Cu", "Cu", "Cu", "Cu", "Cu", "Cu", "Cu", "Cu", "Cu", "Cu", "Cu", "Cu", "Cu", "Cu", "Cu", "Cu", "Cu", "Cu", "Cu", "Cu", "Cu", "Cu", "Cu", "Cu", "Cu", "Cu", "Cu", "Cu", "Cu", "Cu", "Cu", "Cu", "Cu", "Cu", "Cu", "Cu", "Cu", "Cu", "Cu", "Cu", "Cu", "Cu", "Cu", "Cu", "Cu", "Cu", "Cu", "Cu", "Cu", "Cu", "Cu"], "positions_angstrom": [[-9.287, -0.771, 5.5], [-1.672, -0.771, 5.5], [-8.986, -4.62, 6.338], [-8.986, 2.441, 6.338], [-7.15, 4.608, 6.568], [-7.15, -2.454, 6.568], [-6.095, 1.98, 6.823], [-6.095, -5.081, 6.823], [-3.707, 2.868, 7.239], [-11.322, 2.868, 7.239], [-9.571, -0.568, 7.163], [-1.956, -0.568, 7.163], [-13.449, -0.481, 7.258], [-5.834, -0.481, 7.258], [-7.544, -4.057, 7.159], [-7.544, 3.004, 7.159], [-3.451, 0.44, 7.301], [-11.066, 0.44, 7.301], [-10.024, -2.161, 7.852], [-2.409, -2.161, 7.852], [-0.489, 0.089, 7.988], [-8.104, 0.089, 7.988], [-5.3, 4.401, 8.649], [-5.3, -2.66, 8.649], [-7.912, -4.037, 8.914], [-7.912, 3.024, 8.914], [-5.249, 0.282, 9.538], [-12.864, 0.282, 9.538], [-3.442, 2.499, 9.692], [-11.057, 2.499, 9.692], [-9.989, -0.118, 10.152], [-2.374, -0.118, 10.152], [-5.711, 4.433, 10.372], [-5.711, -2.628, 10.372], [-7.615, -6.159, 10.372], [-7.615, 0.902, 10.372], [-9.519, -2.629, 10.372], [-9.519, 4.433, 10.372], [-3.808, 0.902, 10.372], [-11.423, 0.902, 10.372], [-7.135, 5.462, 10.678], [-7.14, -1.606, 10.679], [-6.057, 2.842, 11.094], [-6.064, -4.215, 11.103], [-11.89, -2.019, 11.232], [-4.286, -2.008, 11.237], [-9.124, -4.742, 11.918], [-9.123, 2.36, 11.885], [-4.161, 0.931, 12.125], [-11.804, 0.928, 12.115], [-9.039, -1.82, 12.822], [-9.07, 5.243, 12.756], [-7.118, 0.439, 12.867], [-14.767, 0.408, 12.968], [-6.143, 4.856, 13.42], [-6.132, -2.165, 13.48], [-11.374, -1.232, 13.565], [-3.753, -1.207, 13.58], [-9.544, -4.737, 13.639], [-9.599, 2.346, 13.593], [-5.763, 2.422, 13.58], [-5.76, -4.641, 13.591], [-7.572, -1.13, 13.543], [-7.604, 5.858, 13.542], [-11.006, -3.74, 13.854], [-11.061, 3.348, 13.816], [-2.243, 0.704, 14.279], [-9.91, 0.708, 14.146], [-8.119, -4.115, 14.529], [-8.222, 2.967, 14.55], [-7.824, -0.833, 15.291], [-7.958, 5.929, 15.299], [-21.838, 2.254, 16.862], [-19.23, -0.976, 16.849], [-19.614, 1.513, 16.799], [-19.974, 4.006, 16.791], [-16.966, -1.679, 16.787], [-17.359, 0.809, 16.692], [-17.728, 3.268, 16.864], [-18.117, 5.72, 16.89], [-14.614, -2.342, 16.834], [-14.984, 0.18, 16.799], [-15.409, 2.615, 16.606], [-15.817, 5.012, 16.862], [-23.786, 0.464, 16.824], [-12.71, -0.556, 16.782], [-13.116, 1.886, 16.827], [-21.081, -2.712, 16.825], [-21.444, -0.193, 16.741], [-18.471, -5.916, 16.743], [-18.828, -3.444, 16.75], [-16.506, -4.135, 16.672], [-22.443, 0.936, 18.864], [-19.771, -2.256, 18.886], [-20.166, 0.22, 18.863], [-20.528, 2.714, 18.883], [-17.484, -2.945, 18.81], [-17.852, -0.466, 18.836], [-18.256, 1.966, 18.861], [-18.635, 4.451, 18.902], [-15.212, -3.642, 18.844], [-15.582, -1.168, 18.87], [-15.97, 1.314, 18.757], [-16.343, 3.765, 18.848], [-16.726, 6.241, 18.884], [-13.296, -1.873, 18.854], [-13.693, 0.584, 18.868], [-14.088, 3.054, 18.826], [-22.048, -1.522, 18.851], [-11.396, -0.102, 18.871], [-19.39, -4.706, 18.86], [-17.102, -5.4, 18.784], [-22.996, -0.353, 20.916], [-20.331, -3.53, 20.916], [-20.712, -1.059, 20.916], [-21.093, 1.412, 20.916], [-18.047, -4.237, 20.916], [-18.427, -1.765, 20.916], [-18.808, 0.706, 20.916], [-19.189, 3.178, 20.916], [-15.762, -4.943, 20.916], [-16.143, -2.471, 20.916], [-16.524, 0.0, 20.916], [-16.904, 2.472, 20.916], [-17.285, 4.943, 20.916], [-13.858, -3.177, 20.916], [-14.239, -0.706, 20.916], [-14.62, 1.766, 20.916], [-15.001, 4.237, 20.916], [-11.954, -1.412, 20.916], [-12.335, 1.059, 20.916], [-10.051, 0.353, 20.916], [-21.981, 2.472, 22.972], [-19.316, -0.706, 22.972], [-19.696, 1.766, 22.972], [-20.077, 4.237, 22.972], [-17.031, -1.412, 22.972], [-17.412, 1.059, 22.972], [-17.793, 3.531, 22.972], [-18.174, 6.002, 22.972], [-14.747, -2.118, 22.972], [-15.128, 0.353, 22.972], [-15.508, 2.825, 22.972], [-15.889, 5.296, 22.972], [-23.885, 0.706, 22.972], [-12.843, -0.353, 22.972], [-13.224, 2.119, 22.972], [-21.22, -2.471, 22.972], [-21.6, 0.0, 22.972], [-18.554, -5.649, 22.972], [-18.935, -3.177, 22.972], [-16.65, -3.884, 22.972]]}, "structure_relaxed_by_DFT": {"cell_angstrom": [[-7.615, 7.061, 0.0], [-7.615, -7.061, 0.0], [0.0, 0.0, 28.472]], "elements": ["O", "O", "O", "O", "O", "O", "O", "O", "Sr", "Sr", "Mo", "Mo", "Sr", "Sr", "Mo", "Mo", "O", "O", "O", "O", "O", "O", "O", "O", "O", "O", "O", "O", "O", "O", "O", "O", "Mo", "Mo", "Sr", "Sr", "Sr", "Sr", "Mo", "Mo", "O", "O", "O", "O", "O", "O", "O", "O", "O", "O", "O", "O", "O", "O", "O", "O", "Sr", "Sr", "Mo", "Mo", "Sr", "Sr", "Mo", "Mo", "O", "O", "O", "O", "O", "O", "O", "O", "Cu", "Cu", "Cu", "Cu", "Cu", "Cu", "Cu", "Cu", "Cu", "Cu", "Cu", "Cu", "Cu", "Cu", "Cu", "Cu", "Cu", "Cu", "Cu", "Cu", "Cu", "Cu", "Cu", "Cu", "Cu", "Cu", "Cu", "Cu", "Cu", "Cu", "Cu", "Cu", "Cu", "Cu", "Cu", "Cu", "Cu", "Cu", "Cu", "Cu", "Cu", "Cu", "Cu", "Cu", "Cu", "Cu", "Cu", "Cu", "Cu", "Cu", "Cu", "Cu", "Cu", "Cu", "Cu", "Cu", "Cu", "Cu", "Cu", "Cu", "Cu", "Cu", "Cu", "Cu", "Cu", "Cu", "Cu", "Cu", "Cu", "Cu", "Cu", "Cu", "Cu", "Cu", "Cu", "Cu", "Cu", "Cu", "Cu", "Cu"], "positions_angstrom": [[-9.287, -0.771, 5.5], [-1.672, -0.771, 5.5], [-8.986, -4.62, 6.338], [-8.986, 2.441, 6.338], [-7.15, 4.608, 6.568], [-7.15, -2.454, 6.568], [-6.095, 1.98, 6.823], [-6.095, -5.081, 6.823], [-3.707, 2.868, 7.239], [-11.322, 2.868, 7.239], [-9.571, -0.568, 7.163], [-1.956, -0.568, 7.163], [-13.449, -0.481, 7.258], [-5.834, -0.481, 7.258], [-7.544, -4.057, 7.159], [-7.544, 3.004, 7.159], [-3.451, 0.44, 7.301], [-11.066, 0.44, 7.301], [-10.024, -2.161, 7.852], [-2.409, -2.161, 7.852], [-0.489, 0.089, 7.988], [-8.104, 0.089, 7.988], [-5.3, 4.401, 8.649], [-5.3, -2.66, 8.649], [-7.912, -4.037, 8.914], [-7.912, 3.024, 8.914], [-5.249, 0.282, 9.538], [-12.864, 0.282, 9.538], [-3.442, 2.499, 9.692], [-11.057, 2.499, 9.692], [-9.989, -0.118, 10.152], [-2.374, -0.118, 10.152], [-5.711, 4.433, 10.372], [-5.711, -2.628, 10.372], [-7.615, -6.159, 10.372], [-7.615, 0.902, 10.372], [-9.519, -2.629, 10.372], [-9.519, 4.433, 10.372], [-3.808, 0.902, 10.372], [-11.423, 0.902, 10.372], [-7.142, 5.461, 10.622], [-7.144, -1.606, 10.632], [-6.05, 2.837, 11.068], [-6.054, -4.222, 11.074], [-11.896, -1.998, 11.215], [-4.29, -1.99, 11.22], [-9.123, -4.728, 11.839], [-9.139, 2.348, 11.811], [-4.165, 0.948, 12.11], [-11.803, 0.942, 12.103], [-9.054, -1.795, 12.763], [-9.078, 5.264, 12.704], [-7.1, 0.449, 12.829], [-14.751, 0.414, 12.919], [-6.152, 4.856, 13.357], [-6.142, -2.173, 13.414], [-11.373, -1.23, 13.592], [-3.754, -1.211, 13.596], [-9.546, -4.731, 13.568], [-9.598, 2.348, 13.532], [-5.771, 2.432, 13.611], [-5.771, -4.631, 13.608], [-7.576, -1.124, 13.499], [-7.609, 5.868, 13.504], [-11.006, -3.73, 13.806], [-11.056, 3.358, 13.77], [-2.226, 0.705, 14.187], [-9.896, 0.715, 14.108], [-8.137, -4.117, 14.474], [-8.224, 2.975, 14.467], [-7.813, -0.851, 15.24], [-7.942, 5.925, 15.254], [-21.87, 2.26, 16.829], [-19.253, -0.957, 16.816], [-19.64, 1.526, 16.764], [-19.998, 4.012, 16.784], [-16.989, -1.665, 16.774], [-17.376, 0.822, 16.71], [-17.75, 3.283, 16.83], [-18.136, 5.737, 16.863], [-14.639, -2.346, 16.802], [-15.007, 0.19, 16.767], [-15.433, 2.619, 16.607], [-15.841, 5.019, 16.82], [-23.814, 0.48, 16.795], [-12.736, -0.556, 16.767], [-13.138, 1.892, 16.801], [-21.106, -2.705, 16.812], [-21.468, -0.183, 16.721], [-18.494, -5.904, 16.729], [-18.853, -3.426, 16.738], [-16.545, -4.123, 16.693], [-22.449, 0.937, 18.829], [-19.777, -2.248, 18.858], [-20.169, 0.228, 18.838], [-20.534, 2.713, 18.855], [-17.49, -2.945, 18.795], [-17.866, -0.466, 18.819], [-18.266, 1.978, 18.829], [-18.642, 4.457, 18.872], [-15.214, -3.638, 18.821], [-15.59, -1.164, 18.825], [-15.976, 1.314, 18.75], [-16.35, 3.767, 18.815], [-16.732, 6.242, 18.849], [-13.306, -1.871, 18.829], [-13.697, 0.581, 18.839], [-14.087, 3.057, 18.81], [-22.054, -1.517, 18.813], [-11.402, -0.102, 18.848], [-19.399, -4.703, 18.831], [-17.115, -5.405, 18.776], [-22.978, -0.364, 20.882], [-20.313, -3.542, 20.882], [-20.694, -1.071, 20.882], [-21.074, 1.401, 20.882], [-18.028, -4.248, 20.882], [-18.409, -1.777, 20.882], [-18.79, 0.695, 20.882], [-19.17, 3.166, 20.882], [-15.744, -4.954, 20.882], [-16.125, -2.483, 20.882], [-16.505, -0.011, 20.882], [-16.886, 2.46, 20.882], [-17.267, 4.932, 20.882], [-13.84, -3.189, 20.882], [-14.221, -0.718, 20.882], [-14.602, 1.754, 20.882], [-14.982, 4.225, 20.882], [-11.936, -1.424, 20.882], [-12.317, 1.048, 20.882], [-10.032, 0.342, 20.882], [-21.963, 2.46, 22.938], [-19.298, -0.718, 22.938], [-19.678, 1.754, 22.938], [-20.059, 4.225, 22.938], [-17.013, -1.424, 22.938], [-17.394, 1.048, 22.938], [-17.774, 3.519, 22.938], [-18.155, 5.991, 22.938], [-14.728, -2.13, 22.938], [-15.109, 0.342, 22.938], [-15.49, 2.813, 22.938], [-15.871, 5.284, 22.938], [-23.866, 0.695, 22.938], [-12.825, -0.364, 22.938], [-13.205, 2.107, 22.938], [-21.201, -2.483, 22.938], [-21.582, -0.011, 22.938], [-18.536, -5.66, 22.938], [-18.917, -3.189, 22.938], [-16.632, -3.895, 22.938]]}, "run_times": ["search of a film's placings with PET-MAD (152 atoms): 139 s on 16 vCPUs (Intel Xeon).", "r²SCAN+rVV10 relaxation of a slab, 5 runs (72 to 152 atoms): 79 to 603 s each on 16 vCPUs (AMD EPYC, Intel Xeon).", "r²SCAN+rVV10 levels of a slab (152 atoms): 185 s on 16 vCPUs (AMD EPYC)."]}